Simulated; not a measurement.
{"material": "Pd₅In₃ on Cd₂SeTe(110)", "family": "metallic compounds on III–V and II–VI semiconductors", "design": {"semiconductor": "Cd2SeTe", "face": "(110)", "contact": "Pd5In3"}, "name": "Pd₅In₃ on Cd₂SeTe(110)", "semiconductor": "Cd2SeTe", "semiconductor_face": "(110)", "contact": "Pd5In3", "contact_structure": "relaxed from COD 1539292", "contact_space_group": "Pbam", "spin": "none, so any magnetic order is left out", "terminating_element": null, "segregated_element": null, "method": "Periodic cells of alternating semiconductor and contact, each with two interfaces and its own orientation of the contact, which takes the strain. The learned potential PET-MAD chose each cell's endings and arrangement. Our DFT code then relaxed all but the semiconductor's middle in r²SCAN (PAW, 480 eV). A barrier joins r²SCAN's Fermi level to the bulk's HSE06 band edges through the electrostatic potential in that middle, with spin–orbit coupling in the valence edge. It and the interface energy are means of the cell's two interfaces. The interface energy is against the bulk semiconductor and the strained contact, whose strain energy is the learned potential's, at the chemical potentials given, which are in the middle of any range that is left free, and against the pure element for any added atoms. That with no reservoir has each cell at the potentials that favour it least, of those that the two crystals allow with the difference between the two mixed elements held as given. A relaxation has settled once its forces are under 0.12 eV/Å and the next step promises under 0.03 eV, or once they are under 0.35 eV/Å and two steps have gained under 0.03 eV.", "check_against_measurements": {"summary": "This method failed its comparison with measurements on such contacts. Against 47 published barriers of cleanly laid contacts on III–V crystals, nearly all pure metals and two on an antimony-covered face, it was 0.30 eV off (root mean square), and 0.19 eV too low on average. The difference between two contacts on one crystal was 0.22 eV off, which is worse than the 0.17 eV of predicting none, though the difference between two semiconductors under one metal did beat that. These compounds, the ordered alloys and interface energies are unchecked. So these values are this method's, and aren't known to be a real contact's.", "properties": {}}, "notes": ["with one cell, the barrier is that of the arrangement found, and another search could give a different one", "every interface is clean and at 0 K; the search lets the outer 3 to 4 Å of each crystal mix, which for a reactive metal can take up most or all of the contact, as that may be only 11 Å thick", "the search is short and can miss the lowest arrangement, and the barriers have no image lowering or band bending", "the k-mesh is shifted to leave out the zone's centre, so states at a band's very edge aren't sampled; a negative barrier means that the Fermi level lies in the band, and its size is rough", "VASP supplied the band edges' small steps from the k-mesh to the true extrema, and the spin–orbit shift", "the two mixed elements' chemical potentials differ as the energies of formation of CdSe and CdTe do, or as nearly as the contact allows", "Cd₂SeTe is an ordered crystal, which stands for the alloy with equal parts", "a parent compound's calculated gap is 0.2 to 0.4 eV too narrow, so this crystal's is probably narrower than the real alloy's", "the comparison with measurements above has no II–VI crystal; in a separate one, electron barriers on ZnS, ZnTe and CdTe were nearly 0.4 eV too low"], "caution": "Some of these results are doubtful; see the notes after them.", "electron_barrier_eV": -0.02, "hole_barrier_eV": 1.12, "hse06_band_gap_eV": 1.1, "interface_energy_J_per_m2": 0.65, "interface_energy_with_no_reservoir_J_per_m2": 0.69, "values_are": "means over the cells", "cells_without_a_result": 0, "barrier_standard_error_eV": 0.14, "barrier_standard_error_is": "from the 0.14 eV by which such a contact's cells usually scatter", "chemical_potentials_against_the_elements_eV": {"Cd": -0.55, "Se": -0.95, "Te": -0.55, "Pd": -0.47, "In": -0.78}, "cells": [{"contact_face": "(110)", "contact_strains_percent": [6.0, 1.2], "area_angstrom2": 113.9, "formula": "Cd52In40Pd68Se24Te28", "electron_barrier_eV": -0.02, "hole_barrier_eV": 1.12, "interface_energy_J_per_m2": 0.65, "k_mesh": [4, 2, 1], "largest_force_eV_per_angstrom": 0.058, "relaxation_settled": true, "thickest_mixed_layer_angstrom": 0.0, "contact_atoms": 108, "contact_atoms_over_3.6_angstrom_from_the_semiconductors": 74, "structure_from_the_learned_potential": {"lattice_angstrom": [[9.002, 0.0, 0.0], [0.0, 12.648, 0.0], [2.468, -2.65, 45.353]], "species": ["Pd", "Pd", "Pd", "Pd", "In", "In", "Pd", "Pd", "Pd", "Pd", "In", "In", "Pd", "Pd", "Pd", "Pd", "In", "In", "Pd", "Pd", "Pd", "Pd", "Cd", "Cd", "Te", "Te", "Cd", "Cd", "Te", "Te", "Se", "Se", "Cd", "Cd", "Cd", "Cd", "Se", "Se", "Te", "Te", "Cd", "Cd", "Te", "Te", "Cd", "Cd", "Se", "Cd", "Se", "Cd", "Se", "Cd", "Se", "Cd", "Cd", "Te", "Cd", "Te", "Cd", "Te", "Cd", "Te", "Se", "Cd", "Se", "Cd", "Se", "Cd", "Se", "Cd", "Cd", "Te", "Cd", "Te", "Cd", "Te", "Cd", "Te", "Se", "Cd", "Se", "Cd", "Se", "Cd", "Se", "Cd", "Cd", "Te", "Cd", "Te", "Cd", "Te", "Cd", "Te", "Se", "Cd", "Se", "Cd", "Se", "Cd", "Se", "Cd", "Cd", "Cd", "Te", "Te", "Te", "Te", "Cd", "Cd", "Se", "Se", "Cd", "Cd", "Cd", "Cd", "Se", "Se", "Te", "Te", "Cd", "Cd", "Te", "Te", "Cd", "Cd", "In", "In", "In", "In", "Pd", "Pd", "Pd", "Pd", "Pd", "Pd", "Pd", "Pd", "Pd", "Pd", "In", "In", "Pd", "Pd", "In", "In", "In", "In", "Pd", "Pd", "Pd", "Pd", "In", "In", "Pd", "Pd", "Pd", "Pd", "In", "In", "Pd", "Pd", "Pd", "Pd", "In", "In", "Pd", "Pd", "Pd", "Pd", "In", "In", "Pd", "Pd", "Pd", "Pd", "In", "In", "In", "In", "Pd", "Pd", "Pd", "Pd", "In", "In", "Pd", "Pd", "Pd", "Pd", "In", "In", "Pd", "Pd", "Pd", "Pd", "In", "In", "Pd", "Pd", "Pd", "Pd", "In", "In", "Pd", "Pd", "Pd", "Pd", "In", "In", "In", "In"], "cartesian_positions_angstrom": [[4.22, 0.206, -17.769], [8.728, 0.207, -17.773], [2.08, 2.252, -17.517], [6.581, 2.247, -17.517], [8.819, 7.231, -17.258], [4.309, 7.23, -17.26], [8.863, 4.469, -16.754], [4.363, 4.466, -16.758], [6.54, 9.152, -16.351], [2.041, 9.146, -16.301], [8.715, 10.798, -15.766], [4.233, 10.791, -15.765], [6.575, 6.27, -15.806], [2.076, 6.26, -15.785], [1.814, 12.647, -15.667], [6.322, 12.646, -15.668], [4.362, 2.005, -15.743], [8.86, 2.005, -15.744], [6.588, 3.561, -15.036], [2.088, 3.553, -15.029], [4.325, 8.246, -14.817], [8.759, 8.254, -14.818], [8.846, 5.268, -14.136], [4.334, 5.264, -14.139], [2.044, 7.983, -13.599], [6.547, 7.87, -13.518], [0.321, 12.296, -13.334], [4.836, 12.294, -13.333], [7.05, 1.533, -13.325], [2.552, 1.518, -13.327], [4.464, 4.868, -11.393], [8.973, 4.869, -11.392], [6.709, 3.476, -11.199], [2.208, 3.466, -11.201], [2.284, 9.545, -11.21], [6.787, 9.537, -11.207], [4.534, 10.986, -11.093], [0.029, 10.989, -11.092], [2.249, 1.632, -9.045], [6.748, 1.637, -9.045], [4.51, 6.193, -9.027], [9.009, 6.192, -9.024], [2.261, 7.868, -8.987], [6.763, 7.867, -8.976], [4.503, 12.607, -8.924], [9.002, 12.608, -8.922], [8.994, 11.066, -6.744], [6.743, 9.591, -6.738], [9.002, 4.738, -6.766], [6.75, 3.266, -6.74], [4.492, 11.065, -6.744], [2.242, 9.588, -6.742], [4.5, 4.74, -6.768], [2.251, 3.264, -6.741], [9.002, 12.537, -4.5], [6.751, 7.905, -4.5], [9.002, 6.213, -4.5], [6.751, 1.58, -4.5], [4.501, 12.537, -4.5], [2.25, 7.905, -4.5], [4.501, 6.213, -4.5], [2.25, 1.58, -4.5], [9.002, 11.068, -2.25], [6.751, 9.598, -2.25], [9.002, 4.744, -2.25], [6.751, 3.273, -2.25], [4.501, 11.068, -2.25], [2.25, 9.598, -2.25], [4.501, 4.744, -2.25], [2.25, 3.273, -2.25], [9.002, 12.537, 0.0], [6.751, 7.905, 0.0], [9.002, 6.213, 0.0], [6.751, 1.58, 0.0], [4.501, 12.537, 0.0], [2.25, 7.905, 0.0], [4.501, 6.213, 0.0], [2.25, 1.58, 0.0], [9.002, 11.068, 2.25], [6.751, 9.598, 2.25], [9.002, 4.744, 2.25], [6.751, 3.273, 2.25], [4.501, 11.068, 2.25], [2.25, 9.598, 2.25], [4.501, 4.744, 2.25], [2.25, 3.273, 2.25], [9.002, 12.537, 4.5], [6.751, 7.905, 4.5], [9.002, 6.213, 4.5], [6.751, 1.58, 4.5], [4.501, 12.537, 4.5], [2.25, 7.905, 4.5], [4.501, 6.213, 4.5], [2.25, 1.58, 4.5], [8.996, 11.101, 6.796], [6.746, 9.641, 6.709], [8.992, 4.705, 6.723], [6.744, 3.226, 6.757], [4.496, 11.102, 6.796], [2.245, 9.641, 6.709], [4.49, 4.705, 6.723], [2.243, 3.226, 6.757], [8.941, 6.299, 8.844], [4.44, 6.3, 8.843], [6.779, 1.544, 9.024], [2.277, 1.544, 9.024], [2.193, 7.944, 8.964], [6.695, 7.944, 8.963], [4.526, 12.513, 9.117], [0.026, 12.512, 9.117], [-0.01, 4.802, 11.081], [4.49, 4.804, 11.08], [2.299, 3.319, 11.212], [6.8, 3.319, 11.211], [2.198, 9.666, 11.157], [6.698, 9.666, 11.156], [4.442, 11.051, 11.445], [8.942, 11.05, 11.444], [5.596, 1.598, 13.106], [1.094, 1.599, 13.105], [4.462, 5.724, 13.505], [8.961, 5.725, 13.504], [2.226, 8.148, 13.603], [6.726, 8.148, 13.602], [4.553, 10.619, 14.203], [0.052, 10.619, 14.203], [2.418, 12.715, 15.104], [6.919, 12.715, 15.104], [2.155, 3.661, 15.272], [6.656, 3.661, 15.272], [4.358, 2.049, 15.436], [8.859, 2.049, 15.436], [8.982, 7.898, 15.218], [4.482, 7.898, 15.218], [6.798, 10.037, 15.855], [2.297, 10.037, 15.855], [4.409, 5.046, 16.034], [8.91, 5.046, 16.033], [4.633, 12.059, 16.608], [0.132, 12.058, 16.608], [6.734, 6.939, 16.585], [2.233, 6.938, 16.585], [2.259, 1.58, 17.377], [6.76, 1.58, 17.377], [0.045, 9.429, 17.481], [4.546, 9.43, 17.481], [8.99, 3.075, 17.871], [4.49, 3.074, 17.871], [2.22, 4.627, 18.049], [6.72, 4.627, 18.049], [-0.002, 6.782, 18.204], [4.498, 6.782, 18.204], [2.319, 11.67, 18.355], [6.819, 11.67, 18.355], [2.292, 8.843, 18.855], [6.792, 8.843, 18.856], [0.071, 0.74, 19.196], [4.572, 0.74, 19.197], [2.255, 2.59, 20.021], [6.756, 2.59, 20.021], [-0.008, 4.603, 20.105], [4.492, 4.604, 20.104], [0.038, 10.689, 19.944], [4.539, 10.689, 19.945], [2.255, 6.387, 20.099], [6.756, 6.386, 20.099], [0.019, 7.97, 20.717], [4.52, 7.97, 20.718], [2.314, 12.65, 20.908], [6.816, 12.65, 20.908], [2.28, 9.803, 21.421], [6.781, 9.803, 21.421], [0.012, 2.181, 21.669], [4.513, 2.184, 21.669], [2.26, 4.342, 22.13], [6.76, 4.342, 22.13], [0.007, 5.9, 22.5], [4.508, 5.899, 22.501], [0.055, 12.143, 22.323], [4.556, 12.146, 22.324], [2.256, 7.419, 22.788], [6.755, 7.42, 22.788], [0.022, 9.476, 23.057], [4.522, 9.48, 23.056], [2.277, 1.82, 23.278], [6.776, 1.819, 23.278], [2.304, 11.579, 23.734], [6.803, 11.578, 23.734], [0.037, 3.662, 24.063], [4.538, 3.663, 24.065], [2.264, 5.391, 24.782], [6.765, 5.39, 24.783], [-0.007, 7.295, 24.885], [4.494, 7.3, 24.885], [0.038, 0.867, 24.748], [4.54, 0.866, 24.754], [2.252, 9.11, 24.928], [6.752, 9.111, 24.928], [0.017, 10.75, 25.52], [4.516, 10.743, 25.526], [2.315, 2.842, 25.78], [6.814, 2.84, 25.779], [2.29, 12.622, 26.24], [6.791, 12.62, 26.24], [0.017, 5.012, 26.555], [4.517, 5.026, 26.558], [2.22, 7.082, 26.972], [6.721, 7.082, 26.972], [-0.042, 8.653, 27.287], [4.459, 8.639, 27.299], [0.068, 2.283, 27.153], [4.568, 2.29, 27.158]]}, "structure_relaxed_in_r2scan": {"lattice_angstrom": [[9.002, 0.0, 0.0], [0.0, 12.648, 0.0], [2.442, -2.624, 45.323]], "species": ["Pd", "Pd", "Pd", "Pd", "In", "In", "Pd", "Pd", "Pd", "Pd", "In", "In", "Pd", "Pd", "Pd", "Pd", "In", "In", "Pd", "Pd", "Pd", "Pd", "Cd", "Cd", "Te", "Te", "Cd", "Cd", "Te", "Te", "Se", "Se", "Cd", "Cd", "Cd", "Cd", "Se", "Se", "Te", "Te", "Cd", "Cd", "Te", "Te", "Cd", "Cd", "Se", "Cd", "Se", "Cd", "Se", "Cd", "Se", "Cd", "Cd", "Te", "Cd", "Te", "Cd", "Te", "Cd", "Te", "Se", "Cd", "Se", "Cd", "Se", "Cd", "Se", "Cd", "Cd", "Te", "Cd", "Te", "Cd", "Te", "Cd", "Te", "Se", "Cd", "Se", "Cd", "Se", "Cd", "Se", "Cd", "Cd", "Te", "Cd", "Te", "Cd", "Te", "Cd", "Te", "Se", "Cd", "Se", "Cd", "Se", "Cd", "Se", "Cd", "Cd", "Cd", "Te", "Te", "Te", "Te", "Cd", "Cd", "Se", "Se", "Cd", "Cd", "Cd", "Cd", "Se", "Se", "Te", "Te", "Cd", "Cd", "Te", "Te", "Cd", "Cd", "In", "In", "In", "In", "Pd", "Pd", "Pd", "Pd", "Pd", "Pd", "Pd", "Pd", "Pd", "Pd", "In", "In", "Pd", "Pd", "In", "In", "In", "In", "Pd", "Pd", "Pd", "Pd", "In", "In", "Pd", "Pd", "Pd", "Pd", "In", "In", "Pd", "Pd", "Pd", "Pd", "In", "In", "Pd", "Pd", "Pd", "Pd", "In", "In", "Pd", "Pd", "Pd", "Pd", "In", "In", "In", "In", "Pd", "Pd", "Pd", "Pd", "In", "In", "Pd", "Pd", "Pd", "Pd", "In", "In", "Pd", "Pd", "Pd", "Pd", "In", "In", "Pd", "Pd", "Pd", "Pd", "In", "In", "Pd", "Pd", "Pd", "Pd", "In", "In", "In", "In"], "cartesian_positions_angstrom": [[4.244, 0.187, -17.757], [8.748, 0.188, -17.762], [2.084, 2.234, -17.533], [6.584, 2.228, -17.532], [8.842, 7.238, -17.211], [4.34, 7.237, -17.213], [8.893, 4.488, -16.774], [4.393, 4.486, -16.777], [6.545, 9.141, -16.382], [2.043, 9.142, -16.341], [8.727, 10.788, -15.754], [4.236, 10.782, -15.754], [6.604, 6.254, -15.789], [2.108, 6.243, -15.786], [1.809, 12.667, -15.658], [6.32, 12.656, -15.656], [4.369, 2.026, -15.751], [8.865, 2.028, -15.752], [6.624, 3.536, -15.034], [2.124, 3.529, -15.029], [4.32, 8.271, -14.794], [8.77, 8.28, -14.795], [8.862, 5.269, -14.154], [4.35, 5.264, -14.155], [2.045, 7.887, -13.556], [6.549, 7.81, -13.496], [0.309, 12.313, -13.328], [4.826, 12.302, -13.327], [7.027, 1.529, -13.275], [2.533, 1.514, -13.279], [4.446, 4.876, -11.366], [8.956, 4.878, -11.365], [6.69, 3.502, -11.19], [2.188, 3.488, -11.192], [2.289, 9.557, -11.273], [6.793, 9.55, -11.269], [4.538, 10.991, -11.082], [0.032, 10.995, -11.085], [2.246, 1.636, -9.028], [6.747, 1.642, -9.03], [4.508, 6.196, -9.025], [9.01, 6.196, -9.023], [2.261, 7.879, -9.004], [6.762, 7.876, -8.995], [4.503, 12.602, -8.931], [8.999, 12.602, -8.93], [8.999, 11.065, -6.734], [6.747, 9.592, -6.764], [9.007, 4.746, -6.748], [6.754, 3.285, -6.746], [4.498, 11.065, -6.734], [2.247, 9.59, -6.767], [4.505, 4.747, -6.749], [2.254, 3.283, -6.747], [9.002, 12.537, -4.5], [6.751, 7.905, -4.5], [9.002, 6.213, -4.5], [6.751, 1.58, -4.5], [4.501, 12.537, -4.5], [2.25, 7.905, -4.5], [4.501, 6.213, -4.5], [2.25, 1.58, -4.5], [9.002, 11.068, -2.25], [6.751, 9.598, -2.25], [9.002, 4.744, -2.25], [6.751, 3.273, -2.25], [4.501, 11.068, -2.25], [2.25, 9.598, -2.25], [4.501, 4.744, -2.25], [2.25, 3.273, -2.25], [9.002, 12.537, 0.0], [6.751, 7.905, 0.0], [9.002, 6.213, 0.0], [6.751, 1.58, 0.0], [4.501, 12.537, 0.0], [2.25, 7.905, 0.0], [4.501, 6.213, 0.0], [2.25, 1.58, 0.0], [9.002, 11.068, 2.25], [6.751, 9.598, 2.25], [9.002, 4.744, 2.25], [6.751, 3.273, 2.25], [4.501, 11.068, 2.25], [2.25, 9.598, 2.25], [4.501, 4.744, 2.25], [2.25, 3.273, 2.25], [9.002, 12.537, 4.5], [6.751, 7.905, 4.5], [9.002, 6.213, 4.5], [6.751, 1.58, 4.5], [4.501, 12.537, 4.5], [2.25, 7.905, 4.5], [4.501, 6.213, 4.5], [2.25, 1.58, 4.5], [9.001, 11.111, 6.784], [6.75, 9.655, 6.718], [8.996, 4.703, 6.709], [6.747, 3.232, 6.774], [4.5, 11.111, 6.784], [2.25, 9.655, 6.718], [4.496, 4.703, 6.71], [2.247, 3.232, 6.774], [8.945, 6.287, 8.849], [4.444, 6.287, 8.849], [6.785, 1.558, 9.037], [2.284, 1.559, 9.037], [2.198, 7.938, 8.949], [6.699, 7.938, 8.949], [4.533, 12.518, 9.118], [0.032, 12.518, 9.118], [0.018, 4.809, 11.082], [4.52, 4.809, 11.082], [2.333, 3.331, 11.254], [6.834, 3.331, 11.254], [2.195, 9.685, 11.141], [6.696, 9.686, 11.14], [4.439, 11.064, 11.408], [8.94, 11.064, 11.408], [5.685, 1.564, 13.121], [1.183, 1.565, 13.12], [4.475, 5.788, 13.501], [8.973, 5.788, 13.501], [2.247, 8.159, 13.573], [6.748, 8.161, 13.573], [4.573, 10.594, 14.221], [0.072, 10.594, 14.22], [2.435, 12.678, 15.124], [6.935, 12.678, 15.125], [2.156, 3.697, 15.289], [6.656, 3.698, 15.289], [4.354, 2.057, 15.414], [8.855, 2.057, 15.414], [8.986, 7.934, 15.231], [4.485, 7.934, 15.23], [6.801, 9.994, 15.891], [2.3, 9.995, 15.89], [4.415, 5.07, 16.028], [8.916, 5.069, 16.028], [4.639, 12.037, 16.62], [0.139, 12.037, 16.619], [6.736, 6.952, 16.596], [2.235, 6.953, 16.596], [2.256, 1.575, 17.368], [6.757, 1.576, 17.368], [0.04, 9.412, 17.515], [4.541, 9.412, 17.514], [8.992, 3.084, 17.846], [4.491, 3.084, 17.846], [2.232, 4.612, 18.079], [6.732, 4.612, 18.079], [-0.0, 6.77, 18.216], [4.501, 6.771, 18.216], [2.317, 11.68, 18.378], [6.818, 11.68, 18.378], [2.285, 8.87, 18.866], [6.785, 8.87, 18.866], [0.074, 0.747, 19.176], [4.575, 0.748, 19.178], [2.263, 2.575, 20.017], [6.763, 2.575, 20.017], [-0.004, 4.581, 20.119], [4.497, 4.582, 20.119], [0.027, 10.705, 19.952], [4.528, 10.706, 19.951], [2.262, 6.403, 20.097], [6.762, 6.403, 20.097], [0.027, 7.964, 20.726], [4.528, 7.965, 20.728], [2.324, 12.651, 20.936], [6.827, 12.65, 20.936], [2.279, 9.803, 21.423], [6.779, 9.803, 21.423], [0.021, 2.156, 21.658], [4.522, 2.159, 21.661], [2.269, 4.346, 22.114], [6.77, 4.346, 22.115], [0.018, 5.91, 22.494], [4.519, 5.91, 22.494], [0.066, 12.137, 22.346], [4.566, 12.14, 22.344], [2.27, 7.408, 22.796], [6.77, 7.409, 22.796], [0.023, 9.47, 23.046], [4.524, 9.473, 23.046], [2.276, 1.821, 23.273], [6.777, 1.82, 23.273], [2.318, 11.58, 23.736], [6.815, 11.58, 23.735], [0.044, 3.664, 24.021], [4.545, 3.666, 24.025], [2.269, 5.393, 24.783], [6.769, 5.393, 24.783], [-0.002, 7.294, 24.88], [4.499, 7.295, 24.882], [0.022, 0.871, 24.773], [4.523, 0.87, 24.773], [2.259, 9.116, 24.92], [6.758, 9.116, 24.921], [0.03, 10.739, 25.498], [4.529, 10.735, 25.504], [2.316, 2.861, 25.761], [6.819, 2.86, 25.76], [2.275, 12.634, 26.227], [6.777, 12.632, 26.227], [0.021, 5.018, 26.53], [4.52, 5.027, 26.538], [2.225, 7.107, 26.951], [6.721, 7.107, 26.95], [-0.04, 8.668, 27.286], [4.461, 8.662, 27.295], [0.072, 2.31, 27.155], [4.572, 2.314, 27.152]]}}], "notes_on_the_results": {"notes": ["at electron barriers under 0.14 eV the Fermi level is inside r²SCAN's own conduction band, whose electrons may hold the barrier up"]}, "run_times": ["structure search with the learned potential PET-MAD (212 atoms): 978 s on 16 vCPUs (AMD EPYC).", "r²SCAN relaxation in our DFT code (212 atoms): 491 s on 60 vCPUs (AMD EPYC).", "r²SCAN single point in our DFT code (212 atoms): 946 s on 60 vCPUs (AMD EPYC)."]}